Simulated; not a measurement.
{"material": "HfO2 with Y on 6.25% of the cation sites and compensating vacancies on 1.56% of the O sites, as a (111) film at 0% biaxial strain", "series": ["Fluorite oxides with 2 Y on cation sites and 1 anion vacancy, in a cell of 32 formula units, as a (111) film at 0% strain: the host changes", "HfO2 with 2 X on cation sites and 1 anion vacancy, in a cell of 32 formula units, as a (111) film at 0% strain: the element X changes", "HfO2 with 2n Y on cation sites and n anion vacancies, in a cell of 32 formula units, as a (111) film at 0% strain: the number n changes", "HfO2 with 2 Y on cation sites and 1 anion vacancy, in a cell of 32 formula units, as a (111) film: the strain changes"], "method": "Plane-wave PAW DFT in our DFT code, with static nuclei, in a neutral periodic cell of 32 formula units, Hf30Y2O63. Structures were searched with the learned potential PET-MAD, which also proposed the steps, and relaxed on r²SCAN+rVV10's forces at the k-point (¼, ¼, ¼). Values in r²SCAN, PBEsol and LDA are each relaxed again in that functional, on its own lattice, and HSE06's are single points on the r²SCAN+rVV10 structures. Energies, gaps and charges are taken on four k-points that include Γ, after a search for lower electronic states, which also tries spin in the main method, and in the others if the gap is narrow. A gap is between the last filled and the first empty level there, a defect's included. The smooth cutoff is centred at 570 eV, or 510 eV in HSE06. The film is a bulk cell with no surfaces, whose plane is held at this strain from the same composition's stress-free polar phase (positive is tensile). It can stretch and shear out of that plane. The polar phase's long axis is a, its polar and spacer layers alternate along b, and its polar axis is c. Space groups are those of the pure oxides. Each phase was tested for a plateau by relaxing its atoms further, towards 0.001 eV/Å, and then its cell if they moved, and any fall of over 0.5 meV per formula unit was kept. The cations are in one fixed quasi-random arrangement. Coordinations are Hoppe's effective ones, with their weighted bond lengths. PET-MAD tried each compensating vacancy or guest anion on each site in turn, separately in each stress-free phase. The search for the tetragonal phase leans against forms in which Hf and Zr lose their eighth bond, and of two searches for a sevenfold phase, one that keeps it whole is preferred to one that half collapses. Each rival phase is clamped to the same plane, in the lowest of the orientations that fit it best. The polar phase has the film's named orientation, and is listed again in its own lowest one, which is the fair match for its rivals. Lattices are in the first one's axes. The orientations that are tried follow the pure phase's shape and symmetry, so with dopants or vacancies an untried one can lie lower. The other methods keep the main one's orientations, which needn't be their lowest, as the functionals differ in how far they favour a denser one. A phase that wasn't found may last in an orientation that fits less well. Two cells' levels are lined up by the mean electrostatic potential at their O atoms. There is no vibrational, surface or interface energy.", "known_errors": ["The checks against measurements give mean differences, for r²SCAN+rVV10 unless another method is named. Our marks were set beforehand. A value's is in brackets, and changes between compositions or stresses have to be within 50% of their size, with 80% going the right way.", "The polar phase's lattice constants, against measured ones of HfO2 with Ce, Y or Zr and of ZrO2: 0.6% off on 16 values (mark 1%). This met our marks.", "The HSE06 gap, against a film of Hf0.5Zr0.5O2: 6% too high on 1 value (mark 10%). This met our marks.", "The tetragonal phase's energy over the monoclinic's at 0 K, against the heats of that change in hot HfO2 and ZrO2: 28% too high on 2 values (mark 30%); the change is 98% off. This missed our marks.", "Whether the dopants with which one lab found a high remanent polarisation (Y, La, Sr, Ba, Nd, Sm and Er) favour polar over monoclinic HfO2, at 6.25%, more than those with a low one (Al, Ga, In, Mg, Co and Ni): 42 of 42 pairs go the right way. This met our marks. The order within either group wasn't tested.", "Which way HfO2's phases move with more Y, Sr, Ba, Mg or Ce, against experiment: 5 of 6 go the right way. This met our marks. The wrong one is Mg's.", "Other dopants weren't checked, nor the effects of vacancies or strain.", "VASP's r²SCAN+rVV10 differs by 6% on 23 energies (of 36 meV per formula unit on average).", "In undoped crystals, on 33 energies (of 47 meV per formula unit on average), the differences from the RPA are 6% for r²SCAN+rVV10, 33% for r²SCAN, 13% for PBEsol, 35% for LDA and 50% for HSE06.", "A doped cell's stress-free phases are searched twice, the second time harder. So a lower form may remain.", "Another quasi-random arrangement of the dopants changed 84 energies between phases by 24% on average, and 28 meV per formula unit at most."], "energy_over_the_polar_phase_meV_per_formula_unit": {"antipolar orthorhombic (Pbca)": {"r²SCAN+rVV10": -14.4, "r²SCAN": -12.0, "PBEsol": -10.3, "LDA": -9.9, "HSE06": -9.5, "methods_agree_on_the_sign": "yes"}, "tetragonal (P4₂/nmc)": {"r²SCAN+rVV10": 40.3, "r²SCAN": 41.5, "PBEsol": 36.6, "LDA": 28.4, "HSE06": 38.6, "methods_agree_on_the_sign": "yes"}, "best-oriented polar": {"r²SCAN+rVV10": 0.0, "r²SCAN": 0.0, "PBEsol": 0.0, "LDA": 0.0, "HSE06": 0.0, "methods_agree_on_the_sign": "too close to tell"}}, "lowest_of_these": {"r²SCAN+rVV10": "antipolar", "r²SCAN": "antipolar", "PBEsol": "antipolar", "LDA": "antipolar", "HSE06": "antipolar"}, "changes": {"from": "HfO2 with Y on 6.25% of the cation sites and compensating vacancies on 1.56% of the O sites, stress-free", "the antipolar orthorhombic (Pbca) phase's energy over that of the polar phase in the film's named orientation, in meV per formula unit": {"r²SCAN+rVV10": 0.0, "r²SCAN": -0.2, "PBEsol": -0.1, "LDA": 0.0, "HSE06": -0.7, "methods_agree_on_the_sign": "too close to tell"}, "the tetragonal (P4₂/nmc) phase's energy over that of the polar phase in the film's named orientation, in meV per formula unit": {"r²SCAN+rVV10": -0.5, "r²SCAN": -0.6, "PBEsol": -0.9, "LDA": 2.8, "HSE06": -0.6, "methods_agree_on_the_sign": "too close to tell", "note": "The other case's record lists a doubt on this."}, "the polar phase's gap, in eV": {"r²SCAN+rVV10": -0.01, "r²SCAN": 0.0, "PBEsol": 0.0, "LDA": 0.0, "HSE06": 0.0, "methods_agree_on_the_sign": "too close to tell"}, "the polar phase's last filled and first empty levels, in eV": {"HSE06": [0.0, 0.0]}}, "phases": {"polar orthorhombic (Pca2₁)": {"search": "PET-MAD relaxed 17 starts, of which 17 kept this phase, and r²SCAN+rVV10 refined 1.", "r²SCAN+rVV10": {"a_b_c_A": [5.24, 5.036, 5.079], "volume_per_cation_site_A3": 33.51, "by_element": {"Y": {"coordination": 6.4, "bond_A": 2.255, "bader_charge_e": 2.24}, "Hf": {"coordination": 6.7, "bond_A": 2.13, "bader_charge_e": 2.73}, "O": {"coordination": 3.4, "bond_A": 2.133, "bader_charge_e": -1.37}}, "mean_anion_shifts_from_fluorite_A": {"tetragonal_along_a": 0.341, "polar_along_c": 0.271, "antipolar_along_c": 0.271}, "mean_stress_in_the_plane_GPa": 0.3, "rms_shift_from_the_pure_phase_A": 0.09}, "r²SCAN": {"a_b_c_A": [5.256, 5.048, 5.095]}, "PBEsol": {"a_b_c_A": [5.236, 5.034, 5.077]}, "LDA": {"a_b_c_A": [5.189, 4.994, 5.033]}, "gap_eV": {"r²SCAN+rVV10": 3.82, "r²SCAN": 3.91, "PBEsol": 3.42, "LDA": 3.38, "HSE06": 4.94}, "lowest_sites_found": [{"what": "anion vacancy", "bonded_sites": ["Hf", "Hf", "Y"], "nearest_dopant_A": 2.0}]}, "monoclinic (P2₁/c)": {"search": "PET-MAD relaxed 18 starts, of which 18 kept this phase, and r²SCAN+rVV10 refined 2.", "not_found": "In r²SCAN+rVV10 it distorted past our own limits for counting it as that phase. It ended 0.34 Å rms from the pure monoclinic phase, with 5 atoms over 0.7 Å from its sites, and 46% of the way to the polar phase. That end lies at +40.2 meV per formula unit from the polar phase."}, "antipolar orthorhombic (Pbca)": {"search": "PET-MAD relaxed 19 starts, of which 19 kept this phase, and r²SCAN+rVV10 refined 2.", "r²SCAN+rVV10": {"a_b_c_A": [5.227, 5.039, 5.07], "angles_deg": [90.0, 90.2, 90.2], "volume_per_cation_site_A3": 33.38, "by_element": {"Y": {"coordination": 6.9, "bond_A": 2.284, "bader_charge_e": 2.25}, "Hf": {"coordination": 6.7, "bond_A": 2.128, "bader_charge_e": 2.73}, "O": {"coordination": 3.4, "bond_A": 2.133, "bader_charge_e": -1.37}}, "mean_stress_in_the_plane_GPa": 0.6}, "r²SCAN": {"a_b_c_A": [5.239, 5.053, 5.085], "angles_deg": [90.0, 90.3, 90.2]}, "PBEsol": {"a_b_c_A": [5.224, 5.037, 5.068], "angles_deg": [90.0, 90.2, 90.2]}, "LDA": {"a_b_c_A": [5.18, 4.996, 5.024], "angles_deg": [90.0, 90.2, 90.1]}, "gap_eV": {"r²SCAN+rVV10": 4.4, "r²SCAN": 4.47, "PBEsol": 3.9, "LDA": 3.87, "HSE06": 5.51}, "last_filled_and_first_empty_levels'_shifts_from_the_polar_phase_eV": {"HSE06": [-0.12, 0.45]}, "lowest_sites_found": [{"what": "anion vacancy", "bonded_sites": ["Hf", "Hf", "Hf", "Hf"], "nearest_dopant_A": 4.1}]}, "tetragonal (P4₂/nmc)": {"search": "PET-MAD relaxed 27 starts, of which 27 kept this phase, and r²SCAN+rVV10 refined 4.", "r²SCAN+rVV10": {"a_b_c_A": [5.079, 5.07, 5.166], "angles_deg": [88.6, 90.8, 91.5], "volume_per_cation_site_A3": 33.23, "by_element": {"Y": {"coordination": 7.6, "bond_A": 2.313, "bader_charge_e": 2.26}, "Hf": {"coordination": 6.6, "bond_A": 2.132, "bader_charge_e": 2.73}, "O": {"coordination": 3.3, "bond_A": 2.14, "bader_charge_e": -1.37}}, "mean_stress_in_the_plane_GPa": -0.6, "rms_shift_from_the_pure_phase_A": 0.19, "share_of_Hf_and_Zr_with_eight_bonds_of_those_that_vacancies_allow": 0.72}, "r²SCAN": {"a_b_c_A": [5.093, 5.089, 5.202], "angles_deg": [88.3, 90.6, 91.4]}, "PBEsol": {"a_b_c_A": [5.075, 5.069, 5.161], "angles_deg": [88.6, 90.9, 91.5]}, "LDA": {"a_b_c_A": [5.036, 5.026, 5.096], "angles_deg": [88.8, 91.0, 91.5]}, "gap_eV": {"r²SCAN+rVV10": 4.97, "r²SCAN": 4.97, "PBEsol": 4.41, "LDA": 4.35, "HSE06": 6.1}, "last_filled_and_first_empty_levels'_shifts_from_the_polar_phase_eV": {"HSE06": [-0.05, 1.11]}, "lowest_sites_found": [{"what": "anion vacancy", "bonded_sites": ["Hf", "Hf", "Hf", "Hf"], "nearest_dopant_A": 4.1}]}, "non-polar orthorhombic (Pbcn)": {"search": "PET-MAD relaxed 2 starts, of which 0 kept this phase, and r²SCAN+rVV10 refined 1.", "not_found": "In r²SCAN+rVV10 it relaxed to a structure nearer to the monoclinic phase. It ended 0.21 Å rms from the pure monoclinic phase, with 0 atoms over 0.7 Å from its sites, and 37% of the way to the Pbcn phase. That end lies at +50.0 meV per formula unit from the polar phase."}, "best-oriented polar": {"search": "PET-MAD relaxed 21 starts, of which 21 kept this phase, and r²SCAN+rVV10 refined 2.", "r²SCAN+rVV10": {"a_b_c_A": [5.24, 5.036, 5.079], "volume_per_cation_site_A3": 33.51, "by_element": {"Y": {"coordination": 6.4, "bond_A": 2.255, "bader_charge_e": 2.24}, "Hf": {"coordination": 6.7, "bond_A": 2.13, "bader_charge_e": 2.73}, "O": {"coordination": 3.4, "bond_A": 2.133, "bader_charge_e": -1.37}}, "mean_stress_in_the_plane_GPa": 0.3}, "r²SCAN": {"a_b_c_A": [5.256, 5.048, 5.095]}, "PBEsol": {"a_b_c_A": [5.236, 5.034, 5.077]}, "LDA": {"a_b_c_A": [5.189, 4.994, 5.033]}, "gap_eV": {"r²SCAN+rVV10": 3.82, "r²SCAN": 3.91, "PBEsol": 3.42, "LDA": 3.38, "HSE06": 4.94}, "last_filled_and_first_empty_levels'_shifts_from_the_polar_phase_eV": {"HSE06": [0.0, 0.0]}}}, "r²SCAN+rVV10_structure_of_the_polar_phase": {"cell_A": [[10.48, 0.003, 0.013], [-0.009, 10.071, 0.013], [-0.009, 0.003, 10.158]], "fractional_positions": {"Y": "0.0120 0.0045 0.0030; 0.2348 0.5129 0.2570", "Hf": "0.0157 0.0092 0.4984; 0.9820 0.2444 0.2504; 0.9811 0.2418 0.7504; 0.0161 0.5095 0.0004; 0.0154 0.5094 0.5030; 0.9844 0.7415 0.2498; 0.9825 0.7393 0.7494; 0.2342 0.0129 0.2535; 0.2317 0.0051 0.7458; 0.2598 0.2316 0.9817; 0.2646 0.2403 0.5025; 0.2333 0.5088 0.7499; 0.2660 0.7421 0.9984; 0.2661 0.7446 0.5022; 0.5165 0.0082 0.0025; 0.5174 0.0062 0.5032; 0.5017 0.2359 0.2588; 0.4851 0.2413 0.7513; 0.5143 0.5102 0.9962; 0.5135 0.5124 0.4966; 0.4839 0.7447 0.2488; 0.4837 0.7412 0.7500; 0.7396 0.0072 0.2500; 0.7337 0.0082 0.7516; 0.7657 0.2435 0.0003; 0.7679 0.2422 0.5020; 0.7319 0.5120 0.2493; 0.7317 0.5086 0.7476; 0.7671 0.7382 0.9961; 0.7665 0.7424 0.5000", "O": "0.1427 0.1537 0.1274; 0.1172 0.1491 0.3748; 0.1311 0.1442 0.6224; 0.1216 0.1487 0.8663; 0.0674 0.4063 0.1761; 0.1770 0.4079 0.4450; 0.0635 0.4125 0.6870; 0.1874 0.4117 0.9377; 0.1268 0.6560 0.1217; 0.1149 0.6488 0.3791; 0.1339 0.6444 0.6256; 0.1166 0.6408 0.8729; 0.0699 0.9141 0.2003; 0.1881 0.9171 0.4366; 0.0654 0.9084 0.6780; 0.1887 0.9053 0.9207; 0.3848 0.1394 0.1258; 0.3720 0.1090 0.3751; 0.3847 0.1074 0.6244; 0.3679 0.0987 0.8729; 0.4173 0.3535 0.4056; 0.3156 0.3377 0.6815; 0.4278 0.3414 0.9296; 0.3858 0.6104 0.1223; 0.3720 0.6183 0.3802; 0.3820 0.6039 0.6262; 0.3666 0.6065 0.8736; 0.3214 0.8515 0.1730; 0.4334 0.8457 0.4278; 0.3195 0.8399 0.6783; 0.4380 0.8390 0.9299; 0.6377 0.1434 0.1280; 0.6217 0.1422 0.3803; 0.6346 0.1451 0.6283; 0.6128 0.1444 0.8788; 0.5526 0.4091 0.1750; 0.6739 0.4044 0.4234; 0.5641 0.4079 0.6737; 0.6791 0.4087 0.9260; 0.6324 0.6444 0.1242; 0.6167 0.6459 0.3738; 0.6310 0.6439 0.6224; 0.6177 0.6449 0.8725; 0.5669 0.9154 0.1829; 0.6844 0.9095 0.4296; 0.5665 0.9097 0.6802; 0.6827 0.9118 0.9326; 0.8796 0.1144 0.1314; 0.8676 0.1058 0.3780; 0.8834 0.1052 0.6251; 0.8596 0.1125 0.8716; 0.8120 0.3453 0.1799; 0.9292 0.3431 0.4292; 0.8159 0.3420 0.6775; 0.9343 0.3389 0.9318; 0.8809 0.6051 0.1240; 0.8645 0.6053 0.3736; 0.8809 0.6057 0.6243; 0.8651 0.5971 0.8730; 0.8204 0.8430 0.1736; 0.9328 0.8396 0.4314; 0.8144 0.8397 0.6793; 0.9285 0.8278 0.9225"}}, "run_times": ["one phase's search with PET-MAD, and its r²SCAN+rVV10 relaxations in our DFT code, 5 runs (95 atoms): 661 to 1,658 s each on 4 vCPUs (AMD EPYC).", "one phase's search with PET-MAD, and its r²SCAN+rVV10 relaxations in our DFT code, 5 runs (95 atoms): 1,033 to 1,772 s each on 8 vCPUs (AMD EPYC).", "tighter r²SCAN+rVV10 relaxations of the phases in our DFT code, 5 runs (95 atoms): 72 to 303 s each on 8 vCPUs (AMD EPYC 9755, Intel Xeon).", "one phase's r²SCAN+rVV10 relaxations in our DFT code as a clamped film, with starts and steps from PET-MAD, 6 runs (95 atoms): 156 to 559 s each on 8 vCPUs (AMD EPYC 9755, Intel Xeon).", "r²SCAN+rVV10 single points in our DFT code, with a search for lower electronic states and Bader charges (95 atoms): 2,562 s on 8 vCPUs (AMD EPYC 9755).", "the phases, bands and saddle relaxed again in r²SCAN, in our DFT code, with steps from PET-MAD (95 atoms): 1,931 s on 8 vCPUs (AMD EPYC 9755).", "tighter r²SCAN relaxations of the phases in our DFT code (95 atoms): 295 s on 8 vCPUs (AMD EPYC 9755).", "r²SCAN single points in our DFT code, with a search for lower electronic states (95 atoms): 876 s on 8 vCPUs (AMD EPYC 9755).", "the phases, bands and saddle relaxed again in PBEsol, in our DFT code, with steps from PET-MAD (95 atoms): 1,601 s on 8 vCPUs (AMD EPYC 9755).", "tighter PBEsol relaxations of the phases in our DFT code (95 atoms): 190 s on 8 vCPUs (AMD EPYC 9755).", "PBEsol single points in our DFT code, with a search for lower electronic states (95 atoms): 238 s on 8 vCPUs (AMD EPYC 9755).", "the phases, bands and saddle relaxed again in LDA, in our DFT code, with steps from PET-MAD (95 atoms): 2,152 s on 8 vCPUs (AMD EPYC 9755).", "tighter LDA relaxations of the phases in our DFT code (95 atoms): 178 s on 8 vCPUs (AMD EPYC 9755).", "LDA single points in our DFT code, with a search for lower electronic states (95 atoms): 228 s on 8 vCPUs (AMD EPYC 9755).", "HSE06 single points in our DFT code, with a search for lower electronic states (95 atoms): 68 s on one H100."]}